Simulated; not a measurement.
{"formula": "Rb2Cd(SeO3)2", "space_group": "R-3m", "property": "phonon spectrum", "method": {"name": "harmonic phonons by finite displacements in r²SCAN", "program": "The DFT code for the forces and phonopy 4.13 for the interpolation, with our own scripts for the force constants and sums", "known_error": "In our tests of r²SCAN on insulators without moments, the highest optical frequency at Γ, without any longitudinal shift, was typically 1.3% from the measured one (91 crystals) and the entropy at 298 K 1.2% (62), with nine in ten within about 6 and 4%, but one soft polar mode was 30% too low."}, "notes": ["The force constants are from frozen waves at 4 distinct wavevectors, on a superlattice that is at least 11 Å across.", "The LO–TO splitting is from Born charges and ε∞ found by perturbation theory with r²SCAN.", "The optical frequencies at Γ are without the shift of the longitudinal modes.", "The sums over the modes are given whether or not the crystal survives to each temperature, and leave out anharmonicity and thermal expansion.", "An instability between the calculated wavevectors could be missed, as could a weak one to a uniform strain.", "The Debye temperature is that of a Debye spectrum with the same mean frequency, and can lie far from the usual one, which rests on the sound waves.", "The dispersion's lines are in the reciprocal axes of the conventional cell, and run from Γ up to the wave that doubles the primitive cell. A point with * is interpolated, which is least sure for the lowest branches, and can make a real mode imaginary. At ζ = 0 the longitudinal modes have their shift for that direction.", "Wavevectors q are in the reciprocal axes of the conventional cell.", "The remaining notes are on the crystal's structure and ground state.", "The gap in r²SCAN is typically 20 to 30% too narrow, by our tests."], "structure": {"cell": {"a": 5.756, "c": 19.718}, "sites": [["Rb", "6c", 0, 0, 0.1968], ["Cd", "3a", 0, 0, 0], ["Se", "6c", 0, 0, 0.3732], ["O", "18h", 0.1546, 0.8454, 0.5903]], "relaxed_in": "r²SCAN", "starting_structure": "a measured one from the Crystallography Open Database"}, "values": {"has_imaginary_modes": false, "highest_frequency_cm-1": 814, "optical_frequencies_at_gamma_cm-1": [72, 72, 80, 89, 89, 91, 97, 97, 104, 119, 131, 131, 145, 149, 182, 182, 218, 218, 345, 345, 365, 365, 459, 487, 710, 710, 722, 722, 806, 812], "highest_longitudinal_frequency_at_gamma_cm-1": 814, "frequencies_at_zone_boundary_cm-1": {"q = (0, 0, 3/2)": [40, 40, 47, 47, 74, 82, 94, 94, 95, 100, 100, 103, 108, 129, 129, 152, 162, 186, 186, 217, 217, 350, 350, 360, 360, 482, 497, 713, 713, 719, 719, 813, 814], "q = (1/2, 0, 1/2)": [54, 59, 62, 63, 75, 81, 82, 102, 104, 110, 115, 120, 120, 130, 132, 139, 153, 184, 226, 239, 254, 346, 351, 361, 378, 450, 475, 711, 724, 750, 797, 803, 811], "q = (0, 1/2, 1)": [54, 61, 64, 74, 77, 82, 94, 99, 100, 104, 109, 119, 123, 131, 135, 137, 150, 181, 226, 232, 261, 342, 357, 368, 368, 458, 470, 709, 726, 761, 791, 801, 806]}, "dispersion_cm-1": {"(ζ, 0, 0)": {"ζ = 0": [0, 0, 0, 72, 78, 80, 89, 89, 91, 97, 97, 104, 119, 131, 145, 146, 149, 182, 182, 218, 267, 345, 345, 365, 366, 459, 487, 710, 710, 722, 806, 807, 812], "ζ = 3/4*": [45, 50, 55, 69, 77, 86, 88, 90, 96, 108, 110, 116, 119, 127, 132, 133, 153, 185, 212, 221, 253, 347, 352, 357, 370, 463, 483, 711, 722, 731, 773, 808, 811], "ζ = 3/2": [54, 61, 64, 74, 77, 82, 94, 99, 100, 104, 109, 119, 123, 131, 135, 137, 150, 181, 226, 232, 261, 342, 357, 368, 368, 458, 470, 709, 726, 761, 791, 801, 806]}, "(ζ, ζ, 0)": {"ζ = 0": [0, 0, 0, 72, 78, 80, 89, 89, 91, 97, 97, 104, 119, 131, 145, 146, 149, 182, 182, 218, 267, 345, 345, 365, 366, 459, 487, 710, 710, 722, 806, 807, 812], "ζ = 1/3*": [50, 66, 71, 73, 83, 89, 95, 97, 103, 105, 112, 113, 123, 123, 126, 148, 152, 217, 222, 222, 246, 352, 357, 361, 372, 453, 470, 721, 721, 757, 798, 798, 805], "ζ = 1/2": [54, 61, 64, 74, 77, 82, 94, 99, 100, 104, 109, 119, 123, 131, 135, 137, 150, 181, 226, 232, 261, 342, 357, 368, 368, 458, 470, 709, 726, 761, 791, 801, 806]}, "(0, 0, ζ)": {"ζ = 0": [0, 0, 0, 72, 72, 80, 89, 89, 91, 97, 97, 104, 131, 131, 132, 145, 171, 182, 182, 218, 218, 345, 345, 365, 365, 487, 492, 710, 710, 722, 722, 812, 814], "ζ = 3/4*": [20, 20, 45, 64, 64, 81, 92, 92, 93, 98, 98, 104, 124, 130, 130, 148, 167, 184, 184, 218, 218, 347, 347, 363, 363, 484, 495, 711, 711, 721, 721, 813, 814], "ζ = 3/2": [40, 40, 47, 47, 74, 82, 94, 94, 95, 100, 100, 103, 108, 129, 129, 152, 162, 186, 186, 217, 217, 350, 350, 360, 360, 482, 497, 713, 713, 719, 719, 813, 814]}}, "density_of_states": {"bin_width_cm-1": 50, "percent_of_modes": [3, 23, 23, 5, 7, 2, 3, 9, 0, 6, 0, 0, 0, 0, 8, 4, 6]}, "mean_frequency_cm-1": 288, "mean_frequency_by_element_cm-1": {"Rb": 84, "Cd": 121, "Se": 251, "O": 397}, "debye_temperature_of_the_mean_frequency_K": 553, "widest_gap_cm-1": 212, "branch_groups": [{"branches": 17, "range_cm-1": [0, 171], "kinetic_energy_percent": {"Rb": 35, "Se": 25, "O": 24, "Cd": 16}}, {"branches": 4, "range_cm-1": [181, 267], "kinetic_energy_percent": {"O": 91}}, {"branches": 4, "range_cm-1": [342, 378], "kinetic_energy_percent": {"O": 90}}, {"branches": 2, "range_cm-1": [450, 497], "kinetic_energy_percent": {"O": 82, "Se": 17}}, {"branches": 6, "range_cm-1": [709, 814], "kinetic_energy_percent": {"O": 83, "Se": 17}}], "zero_point_energy_meV_per_atom": 53.6, "vibrational_free_energy_meV_per_atom": {"50 K": 53, "100 K": 49, "200 K": 32, "298 K": 6, "600 K": -111, "1000 K": -323}, "vibrational_entropy_J_per_K_mol_atoms": {"50 K": 3.9, "100 K": 10.9, "200 K": 21.4, "298 K": 29.1, "600 K": 44.5, "1000 K": 56.7}, "isochoric_heat_capacity_J_per_K_mol_atoms": {"50 K": 7.2, "100 K": 12.7, "200 K": 17.7, "298 K": 20.3, "600 K": 23.4, "1000 K": 24.3}, "isochoric_specific_heat_at_298_K_J_per_g_K": 0.417, "mean_on_site_force_constant_N_per_m": {"Rb": 39, "Cd": 125, "Se": 578, "O": 209}, "rms_displacement_along_one_axis_at_298_K_Å": {"Rb": 0.132, "Cd": 0.1, "Se": 0.098, "O": 0.128}, "rms_displacement_along_one_axis_at_0_K_Å": {"Rb": 0.051, "Cd": 0.04, "Se": 0.041, "O": 0.068}, "rms_displacement_by_axis_at_298_K_Å": {"Rb": {"c": 0.121, "perpendicular to c": 0.138}, "Cd": {"c": 0.11, "perpendicular to c": 0.095}, "Se": {"c": 0.1, "perpendicular to c": 0.098}, "O": {"c": 0.132, "perpendicular to c": 0.126}}}, "ground_state": {"method": "r²SCAN", "program": "dft", "energy_above_hull_meV_per_atom": 0, "magnetic_order": "none"}, "notes_on_the_results": {"notes": ["The zone's boundary is listed only where a wave doubles the cell. The softest mode there has 37% of its kinetic energy on Cd, 37% on Se and 24% on O, and moves the atoms mostly perpendicular to c. Cd moves furthest."]}, "run_times": {"this_property": ["r²SCAN single point, 40 runs: from 11 s (11 atoms, 4×4×4 k-mesh) to 37 s (22 atoms, 32 k-points) on 4 vCPUs (AMD EPYC), summing to 18 min.", "r²SCAN DFPT permittivity and Born charges with their ground state (11 atoms, 4×4×4 k-mesh, further k-points of its own for the field's response): 11 s on 16 vCPUs (AMD EPYC).", "phonopy, phonon spectrum and thermal properties from given force constants (11 atoms): 3 s on 4 vCPUs (AMD EPYC).", "phonopy, phonon density of states from given force constants (11 atoms): 2 s on 4 vCPUs (AMD EPYC).", "phonopy, phonon dispersion from given force constants (11 atoms): 1 s on 4 vCPUs (AMD EPYC).", "Together these used 76 vCPU-minutes."]}}